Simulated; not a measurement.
{"formula": "CaLaAuSi3", "space_group": "Fmmm", "property": "plasma frequency and Fermi velocity", "method": {"name": "r²SCAN", "program": "The DFT code and BoltzTraP2 26.3.1", "known_error": "In our tests on 28 metals, its plasma frequencies missed the measured ones by 13% in the median and were mostly too high, most of all in the magnets Fe and FeSn, at 1.7 and 2.6 times the measured."}, "notes": ["BoltzTraP2 interpolated the bands from 381 irreducible k-points. The sums over the Fermi surface are at 300 K, without spin–orbit coupling. The plasma frequency is Drude's, unscreened. All electrons are taken to have one mean free path λ, which isn't calculated. Correlations that make electrons heavier are left out."], "values": {"plasma_frequency_eV": 3.03, "rms_fermi_velocity_1e5_m_per_s": 4.15, "resistivity_times_mean_free_path_1e-16_ohm_m2": 23.9, "lowest_plasma_frequency_eV": 2.62, "highest_plasma_frequency_eV": 3.67, "resistivity_times_mean_free_path_along_best_axis_1e-16_ohm_m2": 16.8, "resistivity_times_mean_free_path_along_worst_axis_1e-16_ohm_m2": 31.6}, "structure": {"cell": {"a": 8.33, "b": 8.891, "c": 14.271}, "sites": [["Ca", "8h", 0, 0.248, 0], ["La", "8f", 0.25, 0.25, 0.25], ["Au", "8i", 0, 0, 0.3372], ["Si", "8i", 0, 0, 0.1645], ["Si", "16n", 0.245, 0, 0.082]], "relaxed_in": "r²SCAN", "starting_structure": "a calculated one from the Open Quantum Materials Database"}, "ground_state": {"method": "r²SCAN", "program": "dft", "energy_above_hull_meV_per_atom": 41, "magnetic_order": "none"}, "notes_on_the_results": {"notes": ["The plasma frequency is 3.67 eV along a, 2.66 along c and 2.62 along b, with a root mean square of 3.03. On their own k-mesh, these sums have 0.45 states per eV and atom at the Fermi level.", "The resistivity times λ is 16.8 × 10⁻¹⁶ Ω m² along a, 28.9 along c and 31.6 along b, with a harmonic mean of 23.9.", "The remaining notes are on the crystal's structure and ground state.", "The crystal lies 41 meV per atom above another structure of this formula, one from OQMD in space group Fmmm too but with its atoms arranged differently."]}, "run_times": {"this_property": ["r²SCAN single point with band energies, 5 runs (12 atoms, 192 k-points): from 12 s (bands at 62 k-points) to 47 s (bands at 320 k-points) on 16 vCPUs (Intel Xeon), summing to 2.6 min.", "BoltzTraP2, band interpolation and Boltzmann transport, 3 runs (12 atoms, 4 bands): from 2 s (62 irreducible k-points) to 3 s (381 irreducible k-points) on 4 vCPUs (AMD EPYC), summing to 8 s.", "Together these used 42 vCPU-minutes."]}}